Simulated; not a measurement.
{"formula": "Cs2I3O8(IO3)", "space_group": "P6_3", "property": "effective masses", "method": {"name": "r²SCAN without spin–orbit coupling or phonons, as the bare bands' conductivity masses, averaged over each edge's carriers at 300 K", "program": "The DFT code and BoltzTraP2 26.3.1", "known_error": "We have no test on bands as narrow as its holes', whose masses depend strongly on the functional, and whose real carriers often hop as small polarons, while in our tests the electrons' masses of 12 semiconductors were 8% off HSE06's."}, "notes": ["A carrier's mass is the harmonic mean over directions.", "The distance to the next band is the least at one k-point, among the states within 0.1 eV of the edge.", "Spin–orbit coupling on its heavy atoms can change the masses markedly.", "The remaining notes are on the crystal's structure and ground state.", "The gap in r²SCAN is typically 20 to 30% too narrow, by our tests."], "values": {"electron_mass_mₑ": 2.7, "electron_masses_by_direction_mₑ": {"in the ab plane": 1.9, "along c": 35}, "electron_density_of_states_mass_mₑ": 10, "effective_density_of_conduction_states_at_300_K_per_cm3": 8.1e+20, "conduction_bottom_at": "M", "distance_to_the_next_conduction_band_eV": 0.0, "hole_mass_mₑ": 6.3, "hole_masses_by_direction_mₑ": {"in the ab plane": 10, "along c": 3.5}, "hole_density_of_states_mass_mₑ": 7.4, "effective_density_of_valence_states_at_300_K_per_cm3": 5e+20, "valence_top_at": "K", "distance_to_the_next_valence_band_eV": 0.0}, "structure": {"cell": {"a": 7.311, "c": 13.874}, "sites": [["Cs", "2b", "1/3", "2/3", 0], ["Cs", "2b", "1/3", "2/3", 0.3722], ["I", "2a", 0, 0, 0.4262], ["I", "6c", 0.1407, 0.807, 0.6761], ["O", "2a", 0, 0, 0.1682], ["O", "2b", "1/3", "2/3", 0.6957], ["O", "6c", 0.0535, 0.6672, 0.1837], ["O", "6c", 0.0931, 0.8404, 0.8662], ["O", "6c", 0.1147, 0.7616, 0.5486]], "relaxed_in": "r²SCAN", "starting_structure": "a calculated one from the Materials Project"}, "ground_state": {"method": "r²SCAN", "program": "dft", "energy_above_hull_meV_per_atom": 0, "magnetic_order": "none"}, "run_times": {"this_property": ["r²SCAN single point with band energies, 5 runs (34 atoms, 32 k-points): from 12 s (bands at 16 k-points) to 3.6 min (bands at 320 k-points) on 16 vCPUs, summing to 8.1 min.", "BoltzTraP2, band interpolation and Boltzmann transport (34 atoms, 5 bands, 354 irreducible k-points): 3 s on 4 vCPUs (AMD EPYC).", "Together these used 2.1 vCPU-hours."]}}